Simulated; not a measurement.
{"formula": "Sb3TeS6", "space_group": "P2_1/m", "property": "Raman spectrum", "method": {"name": "harmonic modes at Γ, from force constants by displacements in r²SCAN+rVV10", "program": "The DFT code, with our own scripts for the modes and their symmetries", "known_error": "In our tests on 8 metals, half of 23 measured Raman lines were met within 2.1%, but three were 13 to 15% off; none of those crystals had an imaginary mode at Γ."}, "notes": ["Only a few kinds of bond are examined in naming a mode's motion, so it may also stretch others.", "The lines' areas aren't calculated.", "A negative frequency is an imaginary one.", "The k-points can move a metal's low modes far: in our tests a denser mesh raised one by half in one metal, and made a large imaginary one real in another.", "Wavevectors q are in the reciprocal axes of the conventional cell.", "The values leave out spin–orbit coupling."], "caution": "Some of these results are doubtful; see the notes after them.", "values": {"lines_allowed_by_symmetry": 30, "strongest_line_cm-1": null, "strongest_line_percent_of_area": null, "strongest_line_efficiency_1e-9_per_cm_per_sr": null, "total_efficiency_1e-9_per_cm_per_sr": null, "lines": [{"frequency_cm-1": -103, "symmetry": "Bg", "kinetic_energy_and_motion": "S 50%, Te 47%; stretches Te–S"}, {"frequency_cm-1": -34, "symmetry": "Bg", "kinetic_energy_and_motion": "Sb 89%; stretches Sb–S"}, {"frequency_cm-1": 33, "symmetry": "Ag", "kinetic_energy_and_motion": "Sb 53%, S 28%, Te 19%"}, {"frequency_cm-1": 33, "symmetry": "Bg", "kinetic_energy_and_motion": "Sb 97%"}, {"frequency_cm-1": 39, "symmetry": "Ag", "kinetic_energy_and_motion": "Te 38%, Sb 35%, S 27%"}, {"frequency_cm-1": 53, "symmetry": "Bg", "kinetic_energy_and_motion": "Sb 85%, S 15%"}, {"frequency_cm-1": 56, "symmetry": "Ag", "kinetic_energy_and_motion": "Te 45%, Sb 35%, S 20%"}, {"frequency_cm-1": 62, "symmetry": "Ag", "kinetic_energy_and_motion": "Sb 75%, S 17%"}, {"frequency_cm-1": 67, "symmetry": "Bg", "kinetic_energy_and_motion": "Te 50%, S 47%"}, {"frequency_cm-1": 78, "symmetry": "Ag", "kinetic_energy_and_motion": "Sb 51%, Te 25%, S 24%"}, {"frequency_cm-1": 102, "symmetry": "Ag", "kinetic_energy_and_motion": "Sb 64%, Te 21%"}, {"frequency_cm-1": 119, "symmetry": "Bg", "kinetic_energy_and_motion": "S 89%"}, {"frequency_cm-1": 128, "symmetry": "Ag", "kinetic_energy_and_motion": "Sb 77%, S 23%"}, {"frequency_cm-1": 137, "symmetry": "Ag", "kinetic_energy_and_motion": "Sb 69%, S 31%"}, {"frequency_cm-1": 161, "symmetry": "Ag", "kinetic_energy_and_motion": "S 67%, Sb 32%"}, {"frequency_cm-1": 168, "symmetry": "Bg", "kinetic_energy_and_motion": "S 98%; stretches Sb–S"}, {"frequency_cm-1": 172, "symmetry": "Ag", "kinetic_energy_and_motion": "S 92%"}, {"frequency_cm-1": 180, "symmetry": "Bg", "kinetic_energy_and_motion": "S 91%; stretches Sb–S"}, {"frequency_cm-1": 197, "symmetry": "Ag", "kinetic_energy_and_motion": "S 79%, Sb 18%; stretches Sb–S"}, {"frequency_cm-1": 204, "symmetry": "Ag", "kinetic_energy_and_motion": "S 86%"}, {"frequency_cm-1": 204, "symmetry": "Bg", "kinetic_energy_and_motion": "S 99%; stretches Sb–S"}, {"frequency_cm-1": 211, "symmetry": "Bg", "kinetic_energy_and_motion": "S 100%; stretches Sb–S"}, {"frequency_cm-1": 225, "symmetry": "Ag", "kinetic_energy_and_motion": "S 90%; stretches Sb–S"}, {"frequency_cm-1": 234, "symmetry": "Ag", "kinetic_energy_and_motion": "S 91%; stretches Sb–S"}, {"frequency_cm-1": 258, "symmetry": "Ag", "kinetic_energy_and_motion": "S 80%, Sb 19%; stretches Sb–S"}, {"frequency_cm-1": 274, "symmetry": "Ag", "kinetic_energy_and_motion": "S 81%, Te 15%"}, {"frequency_cm-1": 285, "symmetry": "Ag", "kinetic_energy_and_motion": "S 88%; stretches Sb–S"}, {"frequency_cm-1": 301, "symmetry": "Ag", "kinetic_energy_and_motion": "S 86%; stretches Sb–S"}, {"frequency_cm-1": 323, "symmetry": "Ag", "kinetic_energy_and_motion": "S 88%; stretches Sb–S"}, {"frequency_cm-1": 341, "symmetry": "Ag", "kinetic_energy_and_motion": "S 89%; stretches Te–S"}], "optical_modes_by_where_symmetry_allows_them": {"Raman": "20Ag + 10Bg", "infrared": "9Au + 18Bu"}}, "structure": {"cell": {"a": 12.329, "b": 4.098, "c": 11.532, "beta": 114.3}, "sites": [["Sb", "2e", 0.0634, 0.25, 0.3544], ["Sb", "2e", 0.4018, 0.25, 0.8579], ["Sb", "2e", 0.6397, 0.25, 0.5379], ["Te", "2e", 0.8431, 0.25, 0.016], ["S", "2e", 0.0443, 0.25, 0.8927], ["S", "2e", 0.2386, 0.25, 0.2982], ["S", "2e", 0.4353, 0.25, 0.0828], ["S", "2e", 0.4885, 0.25, 0.6277], ["S", "2e", 0.762, 0.25, 0.1745], ["S", "2e", 0.8737, 0.25, 0.4983]], "relaxed_in": "r²SCAN+rVV10", "starting_structure": "a calculated one from the Alexandria database"}, "ground_state": {"method": "r²SCAN+rVV10", "program": "dft", "energy_above_hull_meV_per_atom": 102, "magnetic_order": "none"}, "notes_on_the_results": {"notes": ["In r²SCAN+rVV10 the crystal has no gap, so any laser would be in resonance.", "An imaginary frequency means that in r²SCAN+rVV10 the crystal would distort along that vibration. Moving the atoms along the vibration at 119i cm⁻¹ would lower the space group to P2_1.", "An imaginary mode, Au at 119i cm⁻¹, isn't Raman-active, and so isn't among the lines.", "Its harmonic spectrum, by frozen waves, has a mode of 118i cm⁻¹ at q = (1/2, 0, 1/2), so the crystal may distort at 0 K, and all of this is for the undistorted structure."]}, "run_times": {"this_property": ["r²SCAN+rVV10 finite-difference Γ-point phonons with their ground state (20 atoms, 168 k-points): 50 min on 16 vCPUs (Intel Xeon)."]}}